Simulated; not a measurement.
{"material": "amorphous Hf₄₆Al₂₆La₁₅Zr₁₃ oxide", "nominal_atomic_percent": {"Al": 9.3, "Hf": 16.46, "La": 5.37, "O": 64.22, "Zr": 4.65}, "how_its_cells_were_made": "The learned potential PET-MAD-S 1.6 cooled 6 melts of about 100 atoms (starting temperature 4000 to 4500 K) at 88 to 99 K/ps, with its pressure corrected to DFT's, to 45% of their starting temperature, and then to 300 K in a few ps. VASP, in r²SCAN+rVV10 without spin, then relaxed each glass's atoms and volume at 0 K. Springs kept the hot anions from pairing. So fast a quench leaves more disorder than a real glass has, and the composition may really crystallise or unmix.", "cell": "Number 4 of 6. One cell's values scatter about the glass's.", "atoms_in_the_cell": {"Al": 9, "Hf": 17, "La": 5, "O": 65, "Zr": 5}, "structure": {"method": "A learned potential's quench, last relaxed in r²SCAN+rVV10 by our DFT code.", "cubic_cell_side_angstrom": 10.769, "positions_angstrom": {"Al": [[9.9, 1.65, 7.21], [4.65, 4.5, 10.24], [2.3, 0.11, 4.01], [1.28, 3.52, 1.32], [0.47, 4.67, 6.43], [10.23, 5.17, 3.41], [4.62, 7.29, 8.06], [7.79, 2.37, 8.58], [10.43, 3.99, 9.44]], "Hf": [[9.86, 7.4, 5.99], [8.17, 4.01, 5.58], [5.88, 7.19, 0.43], [2.57, 7.09, 1.08], [4.04, 10.51, 6.6], [0.02, 8.81, 3.12], [3.42, 1.6, 1.34], [9.64, 1.61, 3.76], [4.29, 3.94, 6.6], [10.11, 6.55, 0.67], [7.75, 7.23, 3.15], [4.56, 1.77, 9.14], [3.78, 9.64, 10.17], [0.83, 10.19, 6.66], [6.62, 7.49, 6.07], [8.14, 10.3, 1.65], [5.81, 1.92, 4.23]], "La": [[0.29, 0.9, 10.39], [7.82, 3.73, 1.38], [2.79, 7.37, 5.39], [4.66, 5.11, 3.27], [4.93, 9.54, 2.96]], "O": [[0.41, 0.79, 8.05], [3.09, 6.84, 3.04], [9.51, 2.49, 9.04], [6.05, 3.13, 2.69], [3.74, 1.0, 3.28], [4.29, 2.97, 0.22], [6.38, 6.09, 2.07], [2.24, 0.71, 5.74], [10.16, 3.06, 6.22], [4.65, 0.08, 0.8], [9.13, 3.72, 3.7], [6.73, 0.33, 2.87], [9.62, 5.39, 5.99], [4.3, 1.79, 7.13], [7.79, 3.95, 7.73], [0.36, 4.97, 8.22], [0.73, 7.46, 1.81], [9.17, 8.36, 1.84], [4.81, 8.35, 6.66], [2.15, 8.44, 10.2], [0.87, 1.57, 3.87], [2.68, 3.62, 2.45], [0.85, 4.72, 4.5], [8.38, 7.05, 7.44], [3.38, 9.57, 4.76], [6.31, 5.14, 10.28], [7.6, 7.41, 10.05], [0.89, 6.7, 6.64], [4.37, 3.87, 8.63], [7.27, 9.31, 7.37], [4.2, 8.33, 1.06], [9.95, 6.93, 3.95], [8.25, 8.58, 5.06], [4.33, 5.65, 5.53], [1.44, 1.71, 1.42], [9.88, 0.46, 5.72], [4.71, 10.55, 8.58], [0.55, 8.84, 5.08], [8.18, 1.1, 7.46], [7.41, 5.86, 4.86], [0.15, 4.72, 1.83], [2.81, 0.82, 10.09], [9.16, 4.98, 10.21], [5.96, 6.21, 7.66], [10.14, 8.97, 7.47], [8.81, 5.78, 2.11], [2.2, 3.86, 6.41], [1.63, 9.9, 2.7], [3.1, 6.51, 8.12], [2.44, 9.34, 7.43], [9.47, 10.4, 3.21], [4.04, 3.06, 4.69], [10.18, 7.63, 9.7], [6.48, 2.09, 9.63], [5.03, 8.09, 9.52], [4.06, 5.8, 0.48], [5.79, 0.11, 5.44], [0.85, 3.24, 10.41], [7.86, 1.79, 4.82], [8.79, 10.25, 10.42], [1.25, 5.98, 10.58], [6.79, 8.64, 1.65], [5.97, 7.81, 4.18], [9.02, 1.62, 1.73], [6.18, 3.44, 5.68]], "Zr": [[7.82, 10.56, 5.89], [1.26, 6.91, 8.76], [8.64, 8.83, 8.93], [7.65, 5.68, 8.79], [2.05, 3.07, 4.49]]}}, "density": {"method": "The volume that VASP's r²SCAN+rVV10 gave after the learned potential's quench.", "known_error": "It was 4% from the measured density (root mean square) in 45 oxide glasses and dense films.", "g_per_cm3": 7.27}, "thermal_conductivity": {"method": "Calculated by the harmonic theory of Allen and Feldman, in r²SCAN+rVV10 without spin, by our plane-wave PAW DFT code. That relaxed the cell's atoms again at its volume, to 0.003 eV/Å, and found its force constants by perturbation theory, at 500 eV and Γ. They were interpolated to 4×4×4 wavevectors, with the long-ranged forces of the Born charges. A mode's diffusivity sums its couplings to the others by the heat flux, and we gave that sum's delta function a Gaussian's standard deviation of 1.2 meV, which is four spacings of the lower half of the modes. The modes have Bose–Einstein statistics, and the structure is frozen at every temperature. Anharmonicity, the long free paths of sound waves, any electrons' heat and a film's interfaces are left out.", "known_error": "It usually reads low, and it failed its check on films. For about 55 bulk oxide glasses at room temperature, it gave a median 0.8 of the measured value, and 0.65 to 1.1 for eight in ten. About a quarter of those were measured as diffusivities, which we multiplied by our own heat capacities. For 19 oxide and nitride films the median was 0.8 too, but that range was 0.5 to 1.6, and it predicted the changes between one laboratory's films no better than assuming none. In–Zn and In–Ga–Zn oxides read 0.45 to 0.75, and no oxide of Hf or Zr could be checked. Other temperatures are nearly unchecked, and the cold values can be much lower still, as Si₃N₄'s was at 100 K.", "at_300_k_w_per_m_k": 0.828, "along_x_y_and_z_at_300_k_w_per_m_k": [0.801, 0.848, 0.834], "by_temperature_w_per_m_k": {"100 K": 0.387, "150 K": 0.549, "200 K": 0.673, "250 K": 0.763, "300 K": 0.828, "400 K": 0.909, "500 K": 0.954, "600 K": 0.981}}, "dielectric_response": {"method": "Perturbation theory in r²SCAN+rVV10 by our DFT code, on a shifted 2×2×2 mesh, with the ions' part from the harmonic modes at Γ. One soft mode can dominate that part in a cell.", "known_error": "These weren't themselves checked against measurements. In 356 oxide cells both constants were a median 2% above those of a method in VASP, whose static constant erred by about 25% against measured oxides. That one was 1.6 to 1.8 times too high for five of nine films with much La or Zr, and only 0.4 to 0.6 of the four highest measured constants, those of Nb₂O₅, SrTa₂O₆, LaLuO₃ and a bismuth borate.", "electronic_dielectric_constant": 4.12, "static_dielectric_constant": 18.3, "mean_born_charges_e": {"Al": 2.95, "Hf": 4.83, "La": 4.19, "O": -2.39, "Zr": 5.07}}, "run_times": ["r²SCAN+rVV10 relaxation, perturbation theory with a field and Allen–Feldman sums in our DFT code (101 atoms): 761 s on 16 vCPUs (AMD EPYC)."]}